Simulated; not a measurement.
{"formula": "C18H28Br2O2", "space_group": "P-1", "property": "refractive index and optical absorption", "method": {"name": "r²SCAN+rVV10 by independent particles, moved to HSE06's gap, without excitons, local fields, phonons or spin–orbit coupling", "program": "dft", "known_error": "In our tests on three crystals of molecules or rare-gas atoms the refractive index was 6 to 9% too high, partly because their relaxed cells are denser than the measured ones."}, "notes": ["Local fields, which are strong in a molecule or a molecular ion, would lower the index most along its bonds, and can halve the birefringence, though they hardly changed a carbonate's.", "The onsets rest on HSE06's gap, which is too narrow in such crystals, and leave out excitons, which lower a real edge and so take back much of that error, or reverse it. In our two tests, that gap lay 0.3 and 0.4 eV above the measured edge of absorption.", "Coordinates of k are in the reciprocal axes of the conventional cell.", "The remaining notes are on the crystal's structure and ground state.", "In a crystal of molecules, the gap in r²SCAN+rVV10 was typically 35 to 45% narrower than by G₀W₀ in our tests."], "values": {"refractive_index_at_long_wavelengths": 1.69, "electronic_permittivity": 2.86, "refractive_index_at_589_nm": 1.72, "refractive_index_at_589_nm_by_polarisation": {"at 27° from b": 1.58, "at 46° from a": 1.74, "at 13° from c": 1.84}, "birefringence_at_long_wavelengths": 0.227, "birefringence_at_589_nm": 0.261, "abbe_number": 29, "onset_of_direct_absorption_at_1_per_μm_eV": 4.36, "onset_above_band_gap_eV": 0.07, "onset_of_direct_absorption_at_10_per_μm_eV": 4.36, "direct_absorption_at_589_nm_per_μm": 0, "efficiency_of_an_ideal_solar_cell_0.5_μm_thick_by_direct_absorption_percent": 0.0}, "structure": {"cell": {"a": 6.729, "b": 7.939, "c": 9.62, "alpha": 109.57, "beta": 107.35, "gamma": 95.96}, "sites": [["C", "2i", 0.0267, 0.0001, 0.3647], ["C", "2i", 0.0791, 0.5212, 0.2341], ["C", "2i", 0.1034, 0.566, 0.7314], ["C", "2i", 0.1638, 0.097, 0.6451], ["C", "2i", 0.194, 0.099, 0.5082], ["C", "2i", 0.2746, 0.6248, 0.3831], ["C", "2i", 0.3013, 0.6692, 0.8783], ["C", "2i", 0.4515, 0.7173, 0.3488], ["C", "2i", 0.4717, 0.7751, 0.8456], ["H", "2i", 0.0249, 0.6144, 0.176], ["H", "2i", 0.0488, 0.6605, 0.6752], ["H", "2i", 0.1227, 0.4136, 0.1496], ["H", "2i", 0.1452, 0.4598, 0.6446], ["H", "2i", 0.2309, 0.7284, 0.4701], ["H", "2i", 0.255, 0.7642, 0.9693], ["H", "2i", 0.2872, 0.1716, 0.7597], ["H", "2i", 0.3335, 0.5293, 0.4368], ["H", "2i", 0.3662, 0.5716, 0.9277], ["H", "2i", 0.4001, 0.818, 0.2991], ["H", "2i", 0.3853, 0.1545, 0.0491], ["H", "2i", 0.4113, 0.8787, 0.8039], ["H", "2i", 0.4792, 0.3145, 0.2462], ["H", "2i", 0.5027, 0.6159, 0.2652], ["O", "2i", 0.3721, 0.1902, 0.5048], ["Br", "2i", 0.0659, -0.0039, 0.1772]], "relaxed_in": "r²SCAN+rVV10", "starting_structure": "a measured one from the Crystallography Open Database"}, "ground_state": {"method": "r²SCAN+rVV10", "program": "dft", "energy_above_hull_meV_per_atom": 129, "magnetic_order": "none"}, "notes_on_the_results": {"notes": ["Every transition is moved up by 0.81 eV, which makes the least direct gap 4.36 eV, as in HSE06. The band gap in HSE06 is 4.29 eV, and without phonons nothing is absorbed between the two.", "The transition across r²SCAN+rVV10's least direct gap, at the zone-boundary point k = (0, 0.5, 0), is allowed: its Kane energy 2|p|²/m is 1.00 eV, as a mean over polarisations.", "Some polarisation reaches 1 per μm at 4.36 eV, and each has done so by 6.09 eV. But they don't all reach it at once until 6.27 eV.", "Up to 11 eV, the mean ε₂, smoothed by 0.1 eV, has 5 peaks, of which the lowest in energy and the most prominent are 2.4 at 4.4 eV, 3.4 at 5.4 eV, 2.3 at 6.4 eV and 2.6 at 9.8 eV."]}, "run_times": {"this_property": ["HSE06 single point with band energies (50 atoms, 12 k-points, bands at 4 k-points): 21 s on 16 vCPUs (AMD EPYC).", "r²SCAN+rVV10 single point with independent-particle optics (50 atoms, 45 k-points, 177 bands, k·p interpolation between the k-points): 32 s on 16 vCPUs (AMD EPYC).", "r²SCAN+rVV10 single point with independent-particle optics (50 atoms, 45 k-points, 1 k-point for the optics, 74 empty bands): 21 s on 16 vCPUs (AMD EPYC).", "Together these used 20 vCPU-minutes."]}}